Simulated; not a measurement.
{"formula": "Cs2PtBr3Cl", "space_group": "Amm2", "property": "orbital make-up of the electronic states", "method": {"name": "r²SCAN+rVV10, with Löwdin's projections of the states", "program": "our DFT code", "known_error": "In our tests on 61 crystals, our DFT code and VASP agreed within 0.05 eV on a centre and 1 point on a share nine times in ten, but another choice of orbitals often changes a share by 10 to 60% of itself, and typically moves a centre by 0.1 eV, or by 0.3 for an early metal's d and 0.7 for a metal's p."}, "notes": ["Our DFT code projects the states on free atoms' orbitals, made orthogonal by Löwdin's method, and our own script averages over energy, so counts and shares are approximate.", "A shell's centre is the mean energy of the middle 80% of its filled states, over all its element's atoms, and its marks are the means around their 10% and 90% points. Its count includes its share of the bonds, so a formally empty shell has one too.", "Energies are from the valence-band top, and states are counted down to −12 eV, or −17 for Cs 5p, Br 4p and Cl 3p. A shell may have gaps between its marks, so its centre is a mean and needn't be a level. Weight in a distant band can pull a mark far out, and the centre too.", "The shares of the highest filled and the lowest empty state are means over any states that are degenerate with them. Those within 0.3 eV can differ, since a flatter band nearby can outweigh that state.", "The rest of the states lies in shells that aren't named, such as most elements' outer s, or in no orbital, as between the atoms. Most metals' empty p shells aren't projected on, so their neighbours' counts and shares take in part of that weight.", "The empty d shell of Cs isn't projected on, so the other atoms' shares take in part of that weight.", "These states are calculated without spin–orbit coupling, which would split Br 4p, Cs 5p and Pt 5d.", "The remaining notes are on the crystal's structure and ground state.", "In our tests on compounds of Rh, Ir, Pd, Pt or Au with oxygen or a halogen, the gap in r²SCAN+rVV10 was typically 30 to 50% narrower than HSE06's, which may itself be too wide.", "With spin–orbit coupling a gap in r²SCAN+rVV10 is usually too narrow, so it needn't be nearer the real one than the gap without."], "structure": {"cell": {"a": 4.845, "b": 10.351, "c": 10.877}, "sites": [["Cs", "4d", 0, 0.2398, 0], ["Pt", "2b", 0.5, 0, 0.2504], ["Br", "2b", 0.5, 0, 0.4749], ["Br", "4e", 0.5, 0.2371, 0.2498], ["Cl", "2b", 0.5, 0, 0.0365]], "relaxed_in": "r²SCAN+rVV10", "starting_structure": "a calculated one from the Open Quantum Materials Database"}, "values": {"filled_shells": {"Cs 5p": {"electrons_per_atom": 6.0, "centre_eV": -7.2, "lower_mark_eV": -7.3, "upper_mark_eV": -6.9}, "Pt 5d": {"electrons_per_atom": 8.7, "centre_eV": -1.45, "lower_mark_eV": -4.3, "upper_mark_eV": -0.1}, "Br 4p": {"electrons_per_atom": 5.5, "centre_eV": -2.14, "lower_mark_eV": -4.2, "upper_mark_eV": -0.5}, "Cl 3p": {"electrons_per_atom": 5.5, "centre_eV": -2.74, "lower_mark_eV": -4.7, "upper_mark_eV": -0.9}}, "shares_within_0.3_eV_of_the_valence_band_top_percent": {"Pt 5d": 60, "Br 4p": 31, "Cl 3p": 7, "the rest": 2}, "shares_within_0.3_eV_of_the_conduction_band_bottom_percent": {"Pt 5d": 45, "Br 4p": 36, "Cl 3p": 10, "the rest": 9}, "shares_of_the_highest_filled_state_percent": {"Pt 5d": 56, "Br 4p": 43, "the rest": 1}, "shares_of_the_lowest_empty_state_percent": {"Pt 5d": 45, "Br 4p": 35, "Cl 3p": 9, "the rest": 11}}, "ground_state": {"method": "r²SCAN+rVV10", "program": "our DFT code", "energy_above_hull_meV_per_atom": 66, "magnetic_order": "none"}, "notes_on_the_results": {"notes": ["The highest energy at which Cs 5p holds most of the states is −7.02 eV, and the next band begins 1.95 eV above that."]}, "run_times": {"this_property": ["Our DFT code, r²SCAN+rVV10 single point with density of states (7 atoms, 80 k-points, 768-point k-mesh for the density of states): 30 s on 16 vCPUs (Intel Xeon)."]}}